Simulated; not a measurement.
{"formula": "C18H12N2O4", "space_group": "P-1", "property": "Bader charges", "method": {"name": "r²SCAN+rVV10, with Bader's analysis of the density", "program": "our DFT code", "known_error": "In our tests on over 100 crystals, our DFT code's and VASP's mean charges of an element differed by 0.01 e in the median, and by about 0.3 e at most, in perchlorates, where our DFT code's match a calculation with all the electrons."}, "notes": ["Sites are numbered by element in the order of the structure's list, and are given only where an element's atoms differ by 0.05 e or more.", "A Bader charge is not an oxidation state: in a salt it's usually smaller, and in an alloy it also counts how the atoms share the space.", "Our own script averages the atoms' charges, and gives any maximum of the density on a bond between two like atoms of a non-metal or metalloid to those atoms.", "The remaining notes are on the crystal's structure and ground state.", "In a crystal of molecules, the gap in r²SCAN+rVV10 was typically 35 to 45% narrower than by G₀W₀ in our tests."], "values": {"mean_charges_e": {"C": 0.34, "H": 0.09, "O": -1.17, "N": -1.23}, "charges_of_unlike_sites_e": {"C1": 0.0, "C2": 1.57, "C3": -0.05, "C4": -0.03, "C5": -0.02, "C6": -0.03, "C7": -0.03, "C8": 0.99, "C9": 0.62, "H1": 0.09, "H2": 0.17, "H3": 0.07, "H4": 0.07, "H5": 0.08, "H6": 0.09, "O1": -1.22, "O2": -1.12}, "mean_basin_volumes_Å3": {"C": 9.5, "H": 6.3, "O": 16.5, "N": 22.8}}, "structure": {"cell": {"a": 5.629, "b": 6.945, "c": 10.095, "alpha": 105.07, "beta": 105.59, "gamma": 94.86}, "sites": [["C", "2i", 0.0179, 0.2796, 0.0856], ["C", "2i", 0.0586, 0.3378, 0.2417], ["C", "2i", 0.081, 0.8314, 0.2111], ["C", "2i", 0.1549, 0.2692, 0.8784], ["C", "2i", 0.206, 0.324, 0.0267], ["C", "2i", 0.2187, 0.8212, 1.004], ["C", "2i", 0.2677, 0.878, 0.1521], ["C", "2i", 0.3119, 0.284, 0.5235], ["C", "2i", 0.3598, 0.4555, 0.47], ["H", "2i", 0.1177, 0.875, 0.3268], ["H", "2i", 0.2485, 0.5691, 0.505], ["H", "2i", 0.2983, 0.3043, 0.8312], ["H", "2i", 0.3604, 0.8547, 0.9552], ["H", "2i", 0.3892, 0.402, 0.0969], ["H", "2i", 0.4504, 0.9583, 0.2221], ["O", "2i", 0.1015, 0.6623, 0.6988], ["O", "2i", 0.3068, 0.3935, 0.3177], ["N", "2i", 0.2825, 0.1472, 0.5654]], "relaxed_in": "r²SCAN+rVV10", "starting_structure": "a measured one from the Crystallography Open Database"}, "ground_state": {"method": "r²SCAN+rVV10", "program": "our DFT code", "energy_above_hull_meV_per_atom": 294, "magnetic_order": "none"}, "notes_on_the_results": {"notes": ["The remaining notes are on the crystal's structure and ground state.", "Its volume ends 8% smaller than in the measured structure from which it began. The calculation leaves out thermal and zero-point expansion."]}, "run_times": {"this_property": ["Our DFT code, r²SCAN+rVV10 single point with Bader charges (36 atoms, 140 k-points): 33 s on 16 vCPUs (AMD EPYC)."]}}